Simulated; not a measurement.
{"material": "amorphous HfTiO₄ on GaN", "family": "amorphous insulators on GaN and silicon carbide", "design": {"channel": "GaN", "host": "Ti", "guest": "Hf", "share": 0.5, "nitrogen": 0}, "what": "one periodic stack of amorphous HfTiO₄ and GaN(0001), with two interfaces", "formula": "Ga120Hf18Ti18H18N120O81", "method": "Quenched from the melt with the learned potential PET-MAD, and partly relaxed in r²SCAN with the channel's inner planes held. The barriers use this stack's line-up, HSE06 edges for the channel, and dielectric-dependent PBE0 edges for the vibrating glass. The channel is two mirrored halves, whose backs are capped with hydrogen and face each other across a gap.", "check_against_measurements": {"summary": "Barriers for holes were compared with 18 photoemission values from three groups, mostly of simple oxides on GaN. A change of insulator within one group's values was 0.63 eV off, against 1.03 eV for predicting no change, but among the metal oxides alone it was hardly better than predicting no change. Barriers for electrons failed the same check (1.6 eV off, no better than no change), and oxynitrides, the interface's own dipole and the other properties are unchecked.", "properties": {"barrier for holes": {"bar": "missed, with an error in a change of 0.63 eV, where 0.5 was allowed and predicting no change gives 1.03", "least_change_taken_as_resolved": "0.65 eV"}}, "failed": {"barrier for electrons": "an error in a change of 1.63 eV, against a bar of 0.50 and 1.60 for predicting no change"}}, "known_limit": "Against 12 measured cases on GaN and SiC, ten of this method's conduction edges were within about 0.8 eV, as often high as low. MgO's was about 3 eV too low, and that of an oxide of Al and Ti 1.5 eV too high. So a change in the barrier for electrons between insulators was no better than predicting none.", "caveats": ["By our own rule, a cell is partly crystallised if its cations' strongest Bragg peak is over half a perfect crystal's. Glassy ones have 0.15 to 0.4 of it, and some lie between.", "The hybrid's gaps of these glasses can miss those of real films by about 2 eV either way. Silica's is 9.9 eV against a measured 8.9 (Afanas'ev and Stesmans, 2000), and MgO's barriers on GaN are 2.3 eV for holes and 0.1 for electrons, against a measured 1.2 and 2.8 (Supardan and colleagues, 2019)."], "against_photoemission": "This very pair wasn't compared. In the check's HfO₂ on GaN, the barrier for holes is 0.31 eV above the median of 2 series of measurements (whose values span 1.3 eV). In the check's TiO₂ on GaN, the insulator's conduction edge over the channel's valence edge is 0.53 eV above one group's measured value, and the barrier for holes is 0.34 eV above one group's measured value. This design may miss by another amount.", "quench_ps": 13.8, "partly_crystallised": false, "strongest_bragg_peak_of_the_cations": 0.253, "barriers_ev": {"electrons": 1.009, "holes": 0.967}, "r2scan_gap_at_one_k_point_ev": 2.419, "largest_force_left_ev_angstrom": 0.41, "structure_from_learned_potential": {"lattice_angstrom": [[9.567, 5.524, 0.0], [-9.567, 5.524, 0.0], [0.0, 0.0, 46.037]], "sites_fractional": [["Ga", 0.9951, 0.4968, 0.6086], ["Ga", 0.1652, 0.8398, 0.607], ["Ga", 0.9934, 0.996, 0.6128], ["Ga", 0.1618, 0.3346, 0.6054], ["Ga", 0.3316, 0.6675, 0.6102], ["Ga", 0.3301, 0.1675, 0.6098], ["Ga", 0.4943, 0.5003, 0.6116], ["Ga", 0.66, 0.8335, 0.6089], ["Ga", 0.4982, 0.0055, 0.6086], ["Ga", 0.6625, 0.3345, 0.609], ["Ga", 0.8347, 0.6672, 0.6103], ["Ga", 0.833, 0.1658, 0.6098], ["N", 0.1633, 0.6675, 0.5965], ["N", 0.3329, 0.0051, 0.5941], ["N", 0.1592, 0.1617, 0.5965], ["N", 0.3324, 0.5033, 0.5951], ["N", 0.496, 0.8362, 0.5953], ["N", 0.4956, 0.3367, 0.5956], ["N", 0.6642, 0.6658, 0.5978], ["N", 0.8305, 0.9978, 0.5964], ["N", 0.6684, 0.1689, 0.596], ["N", 0.8297, 0.5001, 0.5957], ["N", 0.9957, 0.8352, 0.5952], ["N", 0.9939, 0.3308, 0.5936], ["Ga", 0.1665, 0.6665, 0.5534], ["Ga", 0.3338, 0.0012, 0.5524], ["Ga", 0.1653, 0.1644, 0.5535], ["Ga", 0.3345, 0.5013, 0.5528], ["Ga", 0.4994, 0.8338, 0.553], ["Ga", 0.4991, 0.334, 0.5533], ["Ga", 0.6663, 0.666, 0.5539], ["Ga", 0.8339, 1.0, 0.5536], ["Ga", 0.6674, 0.167, 0.5532], ["Ga", 0.8328, 0.5001, 0.5532], ["Ga", 0.9989, 0.834, 0.553], ["Ga", 0.9986, 0.3326, 0.5521], ["N", 0.0, 0.5, 0.5391], ["N", 0.1667, 0.8333, 0.5391], ["N", 0.0, 0.0, 0.5391], ["N", 0.1667, 0.3333, 0.5391], ["N", 0.3333, 0.6667, 0.5391], ["N", 0.3333, 0.1667, 0.5391], ["N", 0.5, 0.5, 0.5391], ["N", 0.6667, 0.8333, 0.5391], ["N", 0.5, 0.0, 0.5391], ["N", 0.6667, 0.3333, 0.5391], ["N", 0.8333, 0.6667, 0.5391], ["N", 0.8333, 0.1667, 0.5391], ["Ga", 0.0, 0.5, 0.4966], ["Ga", 0.1667, 0.8333, 0.4966], ["Ga", 0.0, 0.0, 0.4966], ["Ga", 0.1667, 0.3333, 0.4966], ["Ga", 0.3333, 0.6667, 0.4966], ["Ga", 0.3333, 0.1667, 0.4966], ["Ga", 0.5, 0.5, 0.4966], ["Ga", 0.6667, 0.8333, 0.4966], ["Ga", 0.5, 0.0, 0.4966], ["Ga", 0.6667, 0.3333, 0.4966], ["Ga", 0.8333, 0.6667, 0.4966], ["Ga", 0.8333, 0.1667, 0.4966], ["N", 0.1667, 0.6667, 0.4827], ["N", 0.3333, 1.0, 0.4827], ["N", 0.1667, 0.1667, 0.4827], ["N", 0.3333, 0.5, 0.4827], ["N", 0.5, 0.8333, 0.4827], ["N", 0.5, 0.3333, 0.4827], ["N", 0.6667, 0.6667, 0.4827], ["N", 0.8333, 1.0, 0.4827], ["N", 0.6667, 0.1667, 0.4827], ["N", 0.8333, 0.5, 0.4827], ["N", 0.0, 0.8333, 0.4827], ["N", 1.0, 0.3333, 0.4827], ["Ga", 0.1667, 0.6667, 0.4402], ["Ga", 0.3333, 1.0, 0.4402], ["Ga", 0.1667, 0.1667, 0.4402], ["Ga", 0.3333, 0.5, 0.4402], ["Ga", 0.5, 0.8333, 0.4402], ["Ga", 0.5, 0.3333, 0.4402], ["Ga", 0.6667, 0.6667, 0.4402], ["Ga", 0.8333, 1.0, 0.4402], ["Ga", 0.6667, 0.1667, 0.4402], ["Ga", 0.8333, 0.5, 0.4402], ["Ga", 0.0, 0.8333, 0.4402], ["Ga", 1.0, 0.3333, 0.4402], ["N", 0.0, 0.5, 0.4263], ["N", 0.1667, 0.8333, 0.4263], ["N", 0.0, 0.0, 0.4263], ["N", 0.1667, 0.3333, 0.4263], ["N", 0.3333, 0.6667, 0.4263], ["N", 0.3333, 0.1667, 0.4263], ["N", 0.5, 0.5, 0.4263], ["N", 0.6667, 0.8333, 0.4263], ["N", 0.5, 0.0, 0.4263], ["N", 0.6667, 0.3333, 0.4263], ["N", 0.8333, 0.6667, 0.4263], ["N", 0.8333, 0.1667, 0.4263], ["Ga", 0.0, 0.5, 0.3838], ["Ga", 0.1667, 0.8333, 0.3838], ["Ga", 0.0, 0.0, 0.3838], ["Ga", 0.1667, 0.3333, 0.3838], ["Ga", 0.3333, 0.6667, 0.3838], ["Ga", 0.3333, 0.1667, 0.3838], ["Ga", 0.5, 0.5, 0.3838], ["Ga", 0.6667, 0.8333, 0.3838], ["Ga", 0.5, 0.0, 0.3838], ["Ga", 0.6667, 0.3333, 0.3838], ["Ga", 0.8333, 0.6667, 0.3838], ["Ga", 0.8333, 0.1667, 0.3838], ["N", 0.1667, 0.6667, 0.3699], ["N", 0.3333, 1.0, 0.3699], ["N", 0.1667, 0.1667, 0.3699], ["N", 0.3333, 0.5, 0.3699], ["N", 0.5, 0.8333, 0.3699], ["N", 0.5, 0.3333, 0.3699], ["N", 0.6667, 0.6667, 0.3699], ["N", 0.8333, 1.0, 0.3699], ["N", 0.6667, 0.1667, 0.3699], ["N", 0.8333, 0.5, 0.3699], ["N", 0.0, 0.8333, 0.3699], ["N", 1.0, 0.3333, 0.3699], ["H", 0.3333, 1.0, 0.3477], ["H", 0.1667, 0.1667, 0.3477], ["H", 0.3333, 0.5, 0.3477], ["H", 0.5, 0.8333, 0.3477], ["H", 0.6667, 0.6667, 0.3477], ["H", 0.6667, 0.1667, 0.3477], ["H", 0.8333, 0.5, 0.3477], ["H", 0.0, 0.8333, 0.3477], ["H", 1.0, 0.3333, 0.3477], ["Ga", 0.9976, 0.5025, 0.9991], ["Ga", 0.1587, 0.8327, 0.9987], ["Ga", 0.995, 0.9996, 0.0014], ["Ga", 0.162, 0.3295, 0.0015], ["Ga", 0.3309, 0.6662, 0.0012], ["Ga", 0.3254, 0.1642, 0.9991], ["Ga", 0.499, 0.4976, 0.0014], ["Ga", 0.6635, 0.8329, 0.0016], ["Ga", 0.4953, 0.0012, 0.0008], ["Ga", 0.6604, 0.3308, 0.9976], ["Ga", 0.8296, 0.6633, 0.9982], ["Ga", 0.831, 0.1662, 0.0007], ["N", 0.1639, 0.6689, 0.0133], ["N", 0.3258, 0.9972, 0.0133], ["N", 0.1633, 0.1654, 0.015], ["N", 0.3308, 0.4973, 0.0145], ["N", 0.495, 0.8338, 0.0146], ["N", 0.4947, 0.3284, 0.0137], ["N", 0.6655, 0.6653, 0.0137], ["N", 0.8307, 0.0007, 0.0152], ["N", 0.6646, 0.1685, 0.0137], ["N", 0.8276, 0.4958, 0.0129], ["N", 0.9925, 0.83, 0.0137], ["N", 0.9977, 0.3362, 0.0134], ["Ga", 0.1662, 0.6673, 0.056], ["Ga", 0.332, 0.9994, 0.056], ["Ga", 0.167, 0.1666, 0.0568], ["Ga", 0.3333, 0.4996, 0.0567], ["Ga", 0.4994, 0.8336, 0.0567], ["Ga", 0.4995, 0.332, 0.0561], ["Ga", 0.6674, 0.6666, 0.0563], ["Ga", 0.8334, 0.0004, 0.0569], ["Ga", 0.6667, 0.1677, 0.0561], ["Ga", 0.8321, 0.4991, 0.0556], ["Ga", 0.9989, 0.8324, 0.0561], ["Ga", 0.9997, 0.3342, 0.0562], ["N", 0.0, 0.5, 0.0703], ["N", 0.1667, 0.8333, 0.0703], ["N", 0.0, 0.0, 0.0703], ["N", 0.1667, 0.3333, 0.0703], ["N", 0.3333, 0.6667, 0.0703], ["N", 0.3333, 0.1667, 0.0703], ["N", 0.5, 0.5, 0.0703], ["N", 0.6667, 0.8333, 0.0703], ["N", 0.5, 0.0, 0.0703], ["N", 0.6667, 0.3333, 0.0703], ["N", 0.8333, 0.6667, 0.0703], ["N", 0.8333, 0.1667, 0.0703], ["Ga", 0.0, 0.5, 0.1128], ["Ga", 0.1667, 0.8333, 0.1128], ["Ga", 0.0, 0.0, 0.1128], ["Ga", 0.1667, 0.3333, 0.1128], ["Ga", 0.3333, 0.6667, 0.1128], ["Ga", 0.3333, 0.1667, 0.1128], ["Ga", 0.5, 0.5, 0.1128], ["Ga", 0.6667, 0.8333, 0.1128], ["Ga", 0.5, 0.0, 0.1128], ["Ga", 0.6667, 0.3333, 0.1128], ["Ga", 0.8333, 0.6667, 0.1128], ["Ga", 0.8333, 0.1667, 0.1128], ["N", 0.1667, 0.6667, 0.1267], ["N", 0.3333, 1.0, 0.1267], ["N", 0.1667, 0.1667, 0.1267], ["N", 0.3333, 0.5, 0.1267], ["N", 0.5, 0.8333, 0.1267], ["N", 0.5, 0.3333, 0.1267], ["N", 0.6667, 0.6667, 0.1267], ["N", 0.8333, 1.0, 0.1267], ["N", 0.6667, 0.1667, 0.1267], ["N", 0.8333, 0.5, 0.1267], ["N", 0.0, 0.8333, 0.1267], ["N", 1.0, 0.3333, 0.1267], ["Ga", 0.1667, 0.6667, 0.1692], ["Ga", 0.3333, 1.0, 0.1692], ["Ga", 0.1667, 0.1667, 0.1692], ["Ga", 0.3333, 0.5, 0.1692], ["Ga", 0.5, 0.8333, 0.1692], ["Ga", 0.5, 0.3333, 0.1692], ["Ga", 0.6667, 0.6667, 0.1692], ["Ga", 0.8333, 1.0, 0.1692], ["Ga", 0.6667, 0.1667, 0.1692], ["Ga", 0.8333, 0.5, 0.1692], ["Ga", 0.0, 0.8333, 0.1692], ["Ga", 1.0, 0.3333, 0.1692], ["N", 0.0, 0.5, 0.1831], ["N", 0.1667, 0.8333, 0.1831], ["N", 0.0, 0.0, 0.1831], ["N", 0.1667, 0.3333, 0.1831], ["N", 0.3333, 0.6667, 0.1831], ["N", 0.3333, 0.1667, 0.1831], ["N", 0.5, 0.5, 0.1831], ["N", 0.6667, 0.8333, 0.1831], ["N", 0.5, 0.0, 0.1831], ["N", 0.6667, 0.3333, 0.1831], ["N", 0.8333, 0.6667, 0.1831], ["N", 0.8333, 0.1667, 0.1831], ["Ga", 0.0, 0.5, 0.2257], ["Ga", 0.1667, 0.8333, 0.2257], ["Ga", 0.0, 0.0, 0.2257], ["Ga", 0.1667, 0.3333, 0.2257], ["Ga", 0.3333, 0.6667, 0.2257], ["Ga", 0.3333, 0.1667, 0.2257], ["Ga", 0.5, 0.5, 0.2257], ["Ga", 0.6667, 0.8333, 0.2257], ["Ga", 0.5, 0.0, 0.2257], ["Ga", 0.6667, 0.3333, 0.2257], ["Ga", 0.8333, 0.6667, 0.2257], ["Ga", 0.8333, 0.1667, 0.2257], ["N", 0.1667, 0.6667, 0.2396], ["N", 0.3333, 1.0, 0.2396], ["N", 0.1667, 0.1667, 0.2396], ["N", 0.3333, 0.5, 0.2396], ["N", 0.5, 0.8333, 0.2396], ["N", 0.5, 0.3333, 0.2396], ["N", 0.6667, 0.6667, 0.2396], ["N", 0.8333, 1.0, 0.2396], ["N", 0.6667, 0.1667, 0.2396], ["N", 0.8333, 0.5, 0.2396], ["N", 0.0, 0.8333, 0.2396], ["N", 1.0, 0.3333, 0.2396], ["H", 0.3333, 1.0, 0.2617], ["H", 0.1667, 0.1667, 0.2617], ["H", 0.3333, 0.5, 0.2617], ["H", 0.5, 0.8333, 0.2617], ["H", 0.6667, 0.6667, 0.2617], ["H", 0.6667, 0.1667, 0.2617], ["H", 0.8333, 0.5, 0.2617], ["H", 0.0, 0.8333, 0.2617], ["H", 1.0, 0.3333, 0.2617], ["Hf", 0.2927, 0.329, 0.6723], ["O", 0.1325, 0.7285, 0.6864], ["O", 0.2993, 0.1674, 0.8565], ["O", 0.3889, 0.9992, 0.8111], ["Hf", 0.3751, 0.3741, 0.8645], ["O", 0.1997, 0.5993, 0.7341], ["Ti", 0.344, 0.8323, 0.8305], ["Ti", 0.9906, 0.2088, 0.934], ["Hf", 0.3282, 0.8427, 0.6712], ["O", 0.3145, 0.7015, 0.8653], ["O", 0.0166, 0.0273, 0.9621], ["O", 0.3987, 0.3935, 0.8231], ["O", 0.8475, 0.7343, 0.7629], ["O", 0.3433, 0.5675, 0.7786], ["O", 0.3377, 0.5104, 0.9083], ["O", 0.9305, 0.5127, 0.7635], ["Ti", 0.9921, 0.3194, 0.6676], ["O", 0.5045, 0.9528, 0.8575], ["O", 0.4734, 0.8928, 0.7516], ["O", 0.5112, 0.0318, 0.961], ["O", 0.5264, 0.5757, 0.8656], ["O", 0.4739, 0.0226, 0.6481], ["O", 0.3353, 0.1918, 0.6499], ["O", 0.1782, 0.8835, 0.6463], ["O", 0.2919, 0.0027, 0.9137], ["O", 0.9641, 0.3659, 0.8077], ["Hf", 0.9315, 0.173, 0.7771], ["O", 0.9767, 0.8578, 0.9128], ["Ti", 0.1841, 0.0025, 0.8405], ["O", 0.3209, 0.4909, 0.6999], ["O", 0.6483, 0.6696, 0.917], ["O", 0.9764, 0.8105, 0.7109], ["O", 0.1657, 0.3289, 0.9605], ["Ti", 0.0133, 0.8166, 0.6694], ["Ti", 0.4838, 0.3937, 0.732], ["O", 0.5025, 0.3402, 0.907], ["Hf", 0.2839, 0.3765, 0.7896], ["O", 0.1966, 0.3851, 0.8618], ["Ti", 0.505, 0.1899, 0.672], ["O", 0.7292, 0.2746, 0.8643], ["O", 0.8257, 0.6357, 0.958], ["Hf", 0.6978, 0.0805, 0.873], ["O", 0.9744, 0.0363, 0.7596], ["Hf", 0.0475, 0.6462, 0.7241], ["O", 0.153, 0.8006, 0.7532], ["O", 0.1737, 0.6783, 0.8055], ["O", 0.0083, 0.5455, 0.9595], ["Hf", 0.3047, 0.7166, 0.7691], ["O", 0.8557, 0.2357, 0.7468], ["O", 0.4555, 0.816, 0.8037], ["Hf", 0.553, 0.0238, 0.7866], ["Hf", 0.7687, 0.34, 0.7326], ["Hf", 0.0348, 0.898, 0.7645], ["O", 0.727, 0.7813, 0.6936], ["Hf", 0.1803, 0.5359, 0.8897], ["O", 0.4319, 0.2907, 0.6983], ["Ti", 0.3318, 0.49, 0.9472], ["O", 0.6612, 0.8551, 0.9632], ["O", 0.9754, 0.4433, 0.6469], ["O", 0.0369, 0.3622, 0.9158], ["O", 0.3269, 0.6342, 0.9618], ["O", 0.0104, 0.4577, 0.863], ["Hf", 0.469, 0.1711, 0.9317], ["O", 0.4627, 0.5065, 0.6522], ["Ti", 0.0281, 0.3029, 0.8404], ["Ti", 0.5558, 0.0197, 0.7182], ["O", 0.9911, 0.4126, 0.7044], ["O", 0.5007, 0.8276, 0.9111], ["Ti", 0.1448, 0.4088, 0.7219], ["O", 0.1039, 0.2592, 0.6954], ["O", 0.6277, 0.3317, 0.9574], ["O", 0.4573, 0.811, 0.6987], ["O", 0.2304, 0.8788, 0.8577], ["O", 0.8567, 0.1496, 0.651], ["Ti", 0.9804, 0.5351, 0.8015], ["O", 0.5677, 0.0855, 0.9069], ["O", 0.842, 0.5381, 0.7109], ["O", 0.7151, 0.0168, 0.7012], ["O", 0.5546, 0.5802, 0.7205], ["O", 0.0733, 0.119, 0.9108], ["O", 0.3525, 0.694, 0.65], ["O", 0.7429, 0.0788, 0.7981], ["O", 0.7298, 0.8775, 0.8748], ["Ti", 0.8447, 0.4578, 0.8664], ["O", 0.6476, 0.4301, 0.746], ["Ti", 0.0038, 0.6669, 0.9361], ["O", 0.096, 0.2379, 0.8106], ["Hf", 0.5033, 0.6705, 0.683], ["O", 0.9625, 0.9581, 0.6545], ["O", 0.6427, 0.8439, 0.6495], ["Ti", 0.9226, 0.9614, 0.8889], ["O", 0.4907, 0.4896, 0.9606], ["O", 0.1152, 0.8316, 0.9584], ["O", 0.8659, 0.5404, 0.8304], ["O", 0.4035, 0.0113, 0.7], ["O", 0.6259, 0.3146, 0.648], ["Hf", 0.3555, 0.8789, 0.893], ["Hf", 0.7683, 0.6622, 0.7245], ["O", 0.1134, 0.9544, 0.8032], ["Ti", 0.1221, 0.9984, 0.9355], ["O", 0.5932, 0.151, 0.7513], ["Hf", 0.6638, 0.5079, 0.9303], ["O", 0.835, 0.1627, 0.9605], ["O", 0.1235, 0.3338, 0.7572], ["O", 0.8142, 0.074, 0.9101], ["O", 0.3075, 0.1409, 0.9589], ["O", 0.1593, 0.6925, 0.9103], ["O", 0.1534, 0.3426, 0.6452], ["O", 0.0169, 0.9655, 0.8582], ["O", 0.833, 0.534, 0.9039], ["Hf", 0.6457, 0.9873, 0.9394], ["O", 0.6497, 0.2175, 0.699], ["Ti", 0.5721, 0.7187, 0.8893], ["Ti", 0.7857, 0.9545, 0.6739], ["O", 0.895, 0.1511, 0.8563], ["O", 0.8811, 0.6786, 0.6497], ["O", 0.3566, 0.3059, 0.7593]]}, "structure_after_r2scan": {"lattice_angstrom": [[9.567, 5.524, 0.0], [-9.567, 5.524, 0.0], [0.0, 0.0, 46.037]], "sites_fractional": [["Ga", 0.998, 0.4941, 0.608], ["Ga", 0.1681, 0.8367, 0.6068], ["Ga", 0.9946, 0.993, 0.6118], ["Ga", 0.1649, 0.3314, 0.6052], ["Ga", 0.3327, 0.6662, 0.6105], ["Ga", 0.3312, 0.1653, 0.61], ["Ga", 0.4956, 0.4974, 0.6117], ["Ga", 0.6622, 0.832, 0.6084], ["Ga", 0.4993, 0.0032, 0.6083], ["Ga", 0.6638, 0.3322, 0.609], ["Ga", 0.8366, 0.6637, 0.6105], ["Ga", 0.8348, 0.1625, 0.6094], ["N", 0.1656, 0.6652, 0.5959], ["N", 0.3344, 0.0037, 0.594], ["N", 0.1612, 0.1589, 0.596], ["N", 0.3342, 0.5021, 0.5953], ["N", 0.4972, 0.8342, 0.5952], ["N", 0.4967, 0.3344, 0.5956], ["N", 0.666, 0.6634, 0.5977], ["N", 0.832, 0.9951, 0.5956], ["N", 0.6699, 0.1671, 0.5959], ["N", 0.8317, 0.4971, 0.5955], ["N", 0.9978, 0.8318, 0.5952], ["N", 0.9968, 0.3274, 0.5933], ["Ga", 0.167, 0.6663, 0.5532], ["Ga", 0.3339, 0.0013, 0.5524], ["Ga", 0.1656, 0.164, 0.5534], ["Ga", 0.3346, 0.5013, 0.553], ["Ga", 0.4994, 0.8335, 0.553], ["Ga", 0.4991, 0.3338, 0.5534], ["Ga", 0.6665, 0.6655, 0.5541], ["Ga", 0.834, 0.9998, 0.5533], ["Ga", 0.6676, 0.1669, 0.5533], ["Ga", 0.8329, 0.4998, 0.5532], ["Ga", 0.9992, 0.8336, 0.5531], ["Ga", 0.999, 0.3322, 0.552], ["N", 0.0, 0.5, 0.5391], ["N", 0.1667, 0.8333, 0.5391], ["N", 0.0, 0.0, 0.5391], ["N", 0.1667, 0.3333, 0.5391], ["N", 0.3333, 0.6667, 0.5391], ["N", 0.3333, 0.1667, 0.5391], ["N", 0.5, 0.5, 0.5391], ["N", 0.6667, 0.8333, 0.5391], ["N", 0.5, 0.0, 0.5391], ["N", 0.6667, 0.3333, 0.5391], ["N", 0.8333, 0.6667, 0.5391], ["N", 0.8333, 0.1667, 0.5391], ["Ga", 0.0, 0.5, 0.4966], ["Ga", 0.1667, 0.8333, 0.4966], ["Ga", 0.0, 0.0, 0.4966], ["Ga", 0.1667, 0.3333, 0.4966], ["Ga", 0.3333, 0.6667, 0.4966], ["Ga", 0.3333, 0.1667, 0.4966], ["Ga", 0.5, 0.5, 0.4966], ["Ga", 0.6667, 0.8333, 0.4966], ["Ga", 0.5, 0.0, 0.4966], ["Ga", 0.6667, 0.3333, 0.4966], ["Ga", 0.8333, 0.6667, 0.4966], ["Ga", 0.8333, 0.1667, 0.4966], ["N", 0.1667, 0.6667, 0.4827], ["N", 0.3333, 1.0, 0.4827], ["N", 0.1667, 0.1667, 0.4827], ["N", 0.3333, 0.5, 0.4827], ["N", 0.5, 0.8333, 0.4827], ["N", 0.5, 0.3333, 0.4827], ["N", 0.6667, 0.6667, 0.4827], ["N", 0.8333, 1.0, 0.4827], ["N", 0.6667, 0.1667, 0.4827], ["N", 0.8333, 0.5, 0.4827], ["N", 0.0, 0.8333, 0.4827], ["N", 1.0, 0.3333, 0.4827], ["Ga", 0.1667, 0.6667, 0.4402], ["Ga", 0.3333, 1.0, 0.4402], ["Ga", 0.1667, 0.1667, 0.4402], ["Ga", 0.3333, 0.5, 0.4402], ["Ga", 0.5, 0.8333, 0.4402], ["Ga", 0.5, 0.3333, 0.4402], ["Ga", 0.6667, 0.6667, 0.4402], ["Ga", 0.8333, 1.0, 0.4402], ["Ga", 0.6667, 0.1667, 0.4402], ["Ga", 0.8333, 0.5, 0.4402], ["Ga", 0.0, 0.8333, 0.4402], ["Ga", 1.0, 0.3333, 0.4402], ["N", 0.0, 0.5, 0.4263], ["N", 0.1667, 0.8333, 0.4263], ["N", 0.0, 0.0, 0.4263], ["N", 0.1667, 0.3333, 0.4263], ["N", 0.3333, 0.6667, 0.4263], ["N", 0.3333, 0.1667, 0.4263], ["N", 0.5, 0.5, 0.4263], ["N", 0.6667, 0.8333, 0.4263], ["N", 0.5, 0.0, 0.4263], ["N", 0.6667, 0.3333, 0.4263], ["N", 0.8333, 0.6667, 0.4263], ["N", 0.8333, 0.1667, 0.4263], ["Ga", 0.0, 0.5, 0.3838], ["Ga", 0.1667, 0.8333, 0.3838], ["Ga", 0.0, 0.0, 0.3838], ["Ga", 0.1667, 0.3333, 0.3838], ["Ga", 0.3333, 0.6667, 0.3838], ["Ga", 0.3333, 0.1667, 0.3838], ["Ga", 0.5, 0.5, 0.3838], ["Ga", 0.6667, 0.8333, 0.3838], ["Ga", 0.5, 0.0, 0.3838], ["Ga", 0.6667, 0.3333, 0.3838], ["Ga", 0.8333, 0.6667, 0.3838], ["Ga", 0.8333, 0.1667, 0.3838], ["N", 0.1667, 0.6667, 0.3699], ["N", 0.3333, 1.0, 0.3699], ["N", 0.1667, 0.1667, 0.3699], ["N", 0.3333, 0.5, 0.3699], ["N", 0.5, 0.8333, 0.3699], ["N", 0.5, 0.3333, 0.3699], ["N", 0.6667, 0.6667, 0.3699], ["N", 0.8333, 1.0, 0.3699], ["N", 0.6667, 0.1667, 0.3699], ["N", 0.8333, 0.5, 0.3699], ["N", 0.0, 0.8333, 0.3699], ["N", 1.0, 0.3333, 0.3699], ["H", 0.3333, 1.0, 0.3477], ["H", 0.1667, 0.1667, 0.3477], ["H", 0.3333, 0.5, 0.3477], ["H", 0.5, 0.8333, 0.3477], ["H", 0.6667, 0.6667, 0.3477], ["H", 0.6667, 0.1667, 0.3477], ["H", 0.8333, 0.5, 0.3477], ["H", 0.0, 0.8333, 0.3477], ["H", 1.0, 0.3333, 0.3477], ["Ga", 0.0007, 0.503, 0.9989], ["Ga", 0.1641, 0.8326, 0.9996], ["Ga", 0.9995, 0.9999, 0.0017], ["Ga", 0.166, 0.3286, 0.0023], ["Ga", 0.3333, 0.6668, 0.001], ["Ga", 0.3297, 0.1646, 0.9989], ["Ga", 0.5066, 0.5004, 0.0017], ["Ga", 0.6674, 0.8333, 0.0018], ["Ga", 0.4995, 0.0029, 0.0012], ["Ga", 0.6655, 0.3339, 0.9973], ["Ga", 0.8334, 0.6642, 0.9986], ["Ga", 0.8364, 0.1673, 0.0005], ["N", 0.1669, 0.668, 0.0138], ["N", 0.3305, 0.9987, 0.0137], ["N", 0.1679, 0.1649, 0.0154], ["N", 0.3363, 0.4987, 0.0142], ["N", 0.4983, 0.8344, 0.0144], ["N", 0.4988, 0.3295, 0.0135], ["N", 0.6704, 0.667, 0.0143], ["N", 0.8347, 0.0013, 0.0153], ["N", 0.6701, 0.171, 0.0134], ["N", 0.8314, 0.4973, 0.0132], ["N", 0.9969, 0.8305, 0.0138], ["N", 0.002, 0.3371, 0.0134], ["Ga", 0.1665, 0.667, 0.0562], ["Ga", 0.3325, 0.9997, 0.0561], ["Ga", 0.1675, 0.1663, 0.057], ["Ga", 0.334, 0.4999, 0.0566], ["Ga", 0.4995, 0.8336, 0.0566], ["Ga", 0.4999, 0.332, 0.0559], ["Ga", 0.668, 0.6669, 0.0565], ["Ga", 0.8338, 0.0005, 0.0569], ["Ga", 0.6676, 0.1683, 0.0559], ["Ga", 0.8325, 0.4992, 0.0556], ["Ga", 0.9991, 0.8324, 0.0561], ["Ga", 0.9999, 0.3343, 0.0562], ["N", 0.0, 0.5, 0.0703], ["N", 0.1667, 0.8333, 0.0703], ["N", 0.0, 0.0, 0.0703], ["N", 0.1667, 0.3333, 0.0703], ["N", 0.3333, 0.6667, 0.0703], ["N", 0.3333, 0.1667, 0.0703], ["N", 0.5, 0.5, 0.0703], ["N", 0.6667, 0.8333, 0.0703], ["N", 0.5, 0.0, 0.0703], ["N", 0.6667, 0.3333, 0.0703], ["N", 0.8333, 0.6667, 0.0703], ["N", 0.8333, 0.1667, 0.0703], ["Ga", 0.0, 0.5, 0.1128], ["Ga", 0.1667, 0.8333, 0.1128], ["Ga", 0.0, 0.0, 0.1128], ["Ga", 0.1667, 0.3333, 0.1128], ["Ga", 0.3333, 0.6667, 0.1128], ["Ga", 0.3333, 0.1667, 0.1128], ["Ga", 0.5, 0.5, 0.1128], ["Ga", 0.6667, 0.8333, 0.1128], ["Ga", 0.5, 0.0, 0.1128], ["Ga", 0.6667, 0.3333, 0.1128], ["Ga", 0.8333, 0.6667, 0.1128], ["Ga", 0.8333, 0.1667, 0.1128], ["N", 0.1667, 0.6667, 0.1267], ["N", 0.3333, 1.0, 0.1267], ["N", 0.1667, 0.1667, 0.1267], ["N", 0.3333, 0.5, 0.1267], ["N", 0.5, 0.8333, 0.1267], ["N", 0.5, 0.3333, 0.1267], ["N", 0.6667, 0.6667, 0.1267], ["N", 0.8333, 1.0, 0.1267], ["N", 0.6667, 0.1667, 0.1267], ["N", 0.8333, 0.5, 0.1267], ["N", 0.0, 0.8333, 0.1267], ["N", 1.0, 0.3333, 0.1267], ["Ga", 0.1667, 0.6667, 0.1692], ["Ga", 0.3333, 1.0, 0.1692], ["Ga", 0.1667, 0.1667, 0.1692], ["Ga", 0.3333, 0.5, 0.1692], ["Ga", 0.5, 0.8333, 0.1692], ["Ga", 0.5, 0.3333, 0.1692], ["Ga", 0.6667, 0.6667, 0.1692], ["Ga", 0.8333, 1.0, 0.1692], ["Ga", 0.6667, 0.1667, 0.1692], ["Ga", 0.8333, 0.5, 0.1692], ["Ga", 0.0, 0.8333, 0.1692], ["Ga", 1.0, 0.3333, 0.1692], ["N", 0.0, 0.5, 0.1831], ["N", 0.1667, 0.8333, 0.1831], ["N", 0.0, 0.0, 0.1831], ["N", 0.1667, 0.3333, 0.1831], ["N", 0.3333, 0.6667, 0.1831], ["N", 0.3333, 0.1667, 0.1831], ["N", 0.5, 0.5, 0.1831], ["N", 0.6667, 0.8333, 0.1831], ["N", 0.5, 0.0, 0.1831], ["N", 0.6667, 0.3333, 0.1831], ["N", 0.8333, 0.6667, 0.1831], ["N", 0.8333, 0.1667, 0.1831], ["Ga", 0.0, 0.5, 0.2257], ["Ga", 0.1667, 0.8333, 0.2257], ["Ga", 0.0, 0.0, 0.2257], ["Ga", 0.1667, 0.3333, 0.2257], ["Ga", 0.3333, 0.6667, 0.2257], ["Ga", 0.3333, 0.1667, 0.2257], ["Ga", 0.5, 0.5, 0.2257], ["Ga", 0.6667, 0.8333, 0.2257], ["Ga", 0.5, 0.0, 0.2257], ["Ga", 0.6667, 0.3333, 0.2257], ["Ga", 0.8333, 0.6667, 0.2257], ["Ga", 0.8333, 0.1667, 0.2257], ["N", 0.1667, 0.6667, 0.2396], ["N", 0.3333, 1.0, 0.2396], ["N", 0.1667, 0.1667, 0.2396], ["N", 0.3333, 0.5, 0.2396], ["N", 0.5, 0.8333, 0.2396], ["N", 0.5, 0.3333, 0.2396], ["N", 0.6667, 0.6667, 0.2396], ["N", 0.8333, 1.0, 0.2396], ["N", 0.6667, 0.1667, 0.2396], ["N", 0.8333, 0.5, 0.2396], ["N", 0.0, 0.8333, 0.2396], ["N", 1.0, 0.3333, 0.2396], ["H", 0.3333, 1.0, 0.2617], ["H", 0.1667, 0.1667, 0.2617], ["H", 0.3333, 0.5, 0.2617], ["H", 0.5, 0.8333, 0.2617], ["H", 0.6667, 0.6667, 0.2617], ["H", 0.6667, 0.1667, 0.2617], ["H", 0.8333, 0.5, 0.2617], ["H", 0.0, 0.8333, 0.2617], ["H", 1.0, 0.3333, 0.2617], ["Hf", 0.2977, 0.3226, 0.6744], ["O", 0.1504, 0.7469, 0.6925], ["O", 0.252, 0.137, 0.8619], ["O", 0.4425, 0.044, 0.8071], ["Hf", 0.3839, 0.3533, 0.8687], ["O", 0.2149, 0.6103, 0.742], ["Ti", 0.3789, 0.8911, 0.8281], ["Ti", 0.0054, 0.184, 0.9352], ["Hf", 0.3341, 0.8433, 0.6724], ["O", 0.3513, 0.6868, 0.8729], ["O", 0.0269, 0.0295, 0.9625], ["O", 0.4204, 0.3571, 0.828], ["O", 0.8283, 0.7381, 0.7604], ["O", 0.3983, 0.5613, 0.7863], ["O", 0.3539, 0.5037, 0.9115], ["O", 0.9762, 0.5774, 0.7728], ["Ti", 0.0021, 0.3113, 0.6654], ["O", 0.502, 0.9694, 0.8607], ["O", 0.5072, 0.8876, 0.7519], ["O", 0.5216, 0.0357, 0.9616], ["O", 0.5216, 0.5631, 0.8669], ["O", 0.4762, 0.0209, 0.6476], ["O", 0.3357, 0.1855, 0.65], ["O", 0.1835, 0.8664, 0.6462], ["O", 0.3124, 0.0022, 0.914], ["O", 0.0114, 0.3914, 0.809], ["Hf", 0.9764, 0.2111, 0.7788], ["O", 0.9885, 0.8341, 0.9184], ["Ti", 0.1348, 0.9656, 0.8505], ["O", 0.3137, 0.4945, 0.6992], ["O", 0.6984, 0.7085, 0.9099], ["O", 0.9587, 0.8113, 0.7058], ["O", 0.1783, 0.321, 0.962], ["Ti", 0.016, 0.8047, 0.6694], ["Ti", 0.4991, 0.3781, 0.7327], ["O", 0.5105, 0.341, 0.9061], ["Hf", 0.3201, 0.361, 0.7935], ["O", 0.2133, 0.3809, 0.8646], ["Ti", 0.5094, 0.1839, 0.6714], ["O", 0.744, 0.2816, 0.8629], ["O", 0.8255, 0.6377, 0.9583], ["Hf", 0.7086, 0.0804, 0.8748], ["O", 0.9916, 0.0548, 0.7625], ["Hf", 0.084, 0.6854, 0.7335], ["O", 0.1473, 0.8645, 0.7525], ["O", 0.2265, 0.709, 0.8054], ["O", 0.0057, 0.5408, 0.9597], ["Hf", 0.3625, 0.7057, 0.7748], ["O", 0.9421, 0.3184, 0.7484], ["O", 0.4954, 0.8462, 0.8069], ["Hf", 0.5958, 0.037, 0.7836], ["Hf", 0.802, 0.3416, 0.7244], ["Hf", 0.011, 0.8971, 0.7728], ["O", 0.7129, 0.7624, 0.6925], ["Hf", 0.1884, 0.5193, 0.8932], ["O", 0.4325, 0.2771, 0.6989], ["Ti", 0.3389, 0.4864, 0.9499], ["O", 0.6658, 0.8469, 0.9632], ["O", 0.9933, 0.4432, 0.6456], ["O", 0.0538, 0.341, 0.9168], ["O", 0.3234, 0.6301, 0.9618], ["O", 0.0281, 0.4567, 0.8651], ["Hf", 0.4913, 0.1746, 0.9318], ["O", 0.4653, 0.4996, 0.6524], ["Ti", 0.0487, 0.3066, 0.8424], ["Ti", 0.5793, 0.0107, 0.7159], ["O", 0.9869, 0.3912, 0.6996], ["O", 0.5084, 0.8447, 0.9132], ["Ti", 0.139, 0.3996, 0.7239], ["O", 0.1141, 0.2542, 0.6976], ["O", 0.6363, 0.341, 0.9571], ["O", 0.4739, 0.8147, 0.698], ["O", 0.2327, 0.8655, 0.8568], ["O", 0.8629, 0.1443, 0.6494], ["Ti", 0.0275, 0.5659, 0.8076], ["O", 0.6274, 0.1253, 0.9106], ["O", 0.8926, 0.5569, 0.7163], ["O", 0.7433, 0.0181, 0.7014], ["O", 0.552, 0.5578, 0.7202], ["O", 0.0832, 0.0967, 0.9122], ["O", 0.3549, 0.6925, 0.6503], ["O", 0.7849, 0.1048, 0.796], ["O", 0.692, 0.8734, 0.8706], ["Ti", 0.8607, 0.4602, 0.8682], ["O", 0.6735, 0.4203, 0.7391], ["Ti", 0.0087, 0.6685, 0.9362], ["O", 0.1216, 0.243, 0.8122], ["Hf", 0.4976, 0.6584, 0.6825], ["O", 0.9617, 0.9473, 0.6527], ["O", 0.649, 0.8432, 0.6485], ["Ti", 0.863, 0.8857, 0.8977], ["O", 0.5109, 0.5064, 0.9605], ["O", 0.131, 0.8284, 0.9596], ["O", 0.9013, 0.5634, 0.835], ["O", 0.4234, 0.0132, 0.7005], ["O", 0.6271, 0.3158, 0.6478], ["Hf", 0.3447, 0.8562, 0.8937], ["Hf", 0.7726, 0.6529, 0.7229], ["O", 0.0907, 0.9357, 0.8125], ["Ti", 0.1393, 0.9965, 0.9363], ["O", 0.6518, 0.1521, 0.7468], ["Hf", 0.6734, 0.5228, 0.9293], ["O", 0.8474, 0.1552, 0.9605], ["O", 0.1791, 0.3424, 0.7572], ["O", 0.8246, 0.0378, 0.9111], ["O", 0.3204, 0.1402, 0.9587], ["O", 0.1583, 0.6814, 0.9097], ["O", 0.1628, 0.3269, 0.645], ["O", 0.9548, 0.8988, 0.8658], ["O", 0.84, 0.5344, 0.9054], ["Hf", 0.6576, 0.989, 0.9409], ["O", 0.6682, 0.2114, 0.6944], ["Ti", 0.5447, 0.7141, 0.885], ["Ti", 0.794, 0.9366, 0.6733], ["O", 0.902, 0.1604, 0.8564], ["O", 0.8801, 0.6665, 0.6497], ["O", 0.4002, 0.294, 0.7644]]}, "definitions": "The barrier for holes is the channel's valence edge less the insulator's, and that for electrons is the insulator's conduction edge less the channel's. By our own rule, the glass's valence edge passes over one filled level for every 20 anions, which in oxides usually puts it 0.2 to 0.7 eV under the highest, and with nitrogen can put it further. Its conduction edge passes over up to as many empty levels that are spread over fewer than ten atoms.", "run_times": ["r²SCAN and HSE06 on the channel's crystal (4 atoms): 11 s on 16 vCPUs (Intel Xeon).", "melt, quench and vibrations of the glass with PET-MAD, 6 runs (102 atoms): 2,140 to 2,190 s each on 4 vCPUs (AMD EPYC).", "r²SCAN relaxation of the glass in the DFT code, 6 runs (102 atoms): 198 to 529 s each on 16 vCPUs (AMD EPYC, Intel Xeon).", "levels of the glass in the DFT code, once with HSE06 and twice with dielectric-dependent PBE0, 6 runs (102 atoms): 435 to 1,007 s each on 16 vCPUs (AMD EPYC, Intel Xeon).", "melt and quench of the insulator on the channel with PET-MAD, 10 runs (285 atoms): 723 to 2,767 s each on 16 vCPUs (AMD EPYC, Intel Xeon).", "r²SCAN relaxation of the stack in the DFT code, 10 runs (375 atoms): 566 to 1,362 s each on 16 vCPUs (AMD EPYC, Intel Xeon)."]}